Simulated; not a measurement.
{"formula": "Ba3Sb2S7", "space_group": "C2/c", "property": "doping limits", "method": {"name": "r²SCAN+rVV10 supercells of the charged native defects, at one k-point, corrected for their size, and set against HSE06's band edges", "program": "VASP 6.6.1, with our DFT code for the band edges and the permittivity, and pydefect 0.10.1 for the correction", "known_error": "Where two crystals' limits differed by 0.75 eV or more, the one with the lower value had reached the higher measured carrier density in 26 of 26 p-type pairs, mostly against three oxides, and 36 of 47 n-type ones, and in wide gaps the limits can be too hopeful by 0.7 eV or more."}, "notes": ["A limit is the Fermi level at which the first of these native defects costs nothing, and says nothing of whether a dopant dissolves or is shallow.", "The remaining notes are on the crystal's structure and ground state.", "The gap in r²SCAN+rVV10 is typically 20 to 30% too narrow, by our tests."], "caution": "Some of these results are doubtful; see the notes after them.", "values": {"host_band_gap_eV": 2.78, "p_type_limit_above_valence_band_eV": null, "n_type_limit_below_conduction_band_eV": 1.2, "growth_for_these_limits": "the best for each doping"}, "structure": {"cell": {"a": 18.337, "b": 12.249, "c": 13.159, "beta": 110.14}, "sites": [["Ba", "8f", 0.0982, 0.0038, 0.1727], ["Ba", "8f", 0.1061, 0.4988, 0.1766], ["Ba", "8f", 0.131, 0.2551, 0.4428], ["Sb", "8f", 0.0836, 0.2769, 0.9079], ["Sb", "8f", 0.2304, 0.0283, 0.9897], ["S", "8f", 0.0523, 0.251, 0.6278], ["S", "8f", 0.0542, 0.2539, 0.1804], ["S", "8f", 0.0791, 0.4796, 0.9122], ["S", "8f", 0.0856, 0.0083, 0.9153], ["S", "8f", 0.1418, 0.2517, 0.1137], ["S", "8f", 0.2458, 0.1013, 0.6349], ["S", "8f", 0.2476, 0.1033, 0.362]], "relaxed_in": "r²SCAN+rVV10", "starting_structure": "a calculated one from the Materials Project"}, "ground_state": {"method": "r²SCAN+rVV10", "program": "our DFT code", "energy_above_hull_meV_per_atom": 0, "magnetic_order": "none"}, "notes_on_the_results": {"notes": ["The limits are from vacancies of Ba, Sb and S; the vacancy of a whole S₂ group; interstitial Ba, Sb and S; the antisites Ba on Sb, Ba on S, Sb on Ba, Sb on S, S on Ba and S on Sb. Of the sites of S, only three were calculated. Net charges are in brackets, with any spin. The elements' usual charges are no guide here, so each is taken with its electrons paired at growing charges of both signs, up to one that is too great for it, and beyond 4 only as far as its ions' full charges lead. One that involves only Ba keeps its usual charge, though. Unpaired electrons are tried where one of those states has a level for them. A listed state needn't be the defect's stable one anywhere in the gap, and at a high charge may include carriers that the host traps beside it. A defect that rebuilds its bonds in a way that wasn't calculated may cost less, which would make a limit too hopeful. No group was calculated as an interstitial. The supercell has 48 atoms, and its images lie 11.0 Å apart. There, at one mean-value k-point, away from Γ, VASP relaxed 275 defect structures with PBEsol, and then, with r²SCAN+rVV10, each defect's best at each charge that it held. A relaxation stops, often at its first step in the second functional, once it is predicted to gain under 4 meV more in the first or 8 meV in the second, and that gain is counted. One that runs out of steps may have up to 50 meV left. The size correction (after Kumagai and Oba) uses a static permittivity of 10.5 to 12.3 by axis.", "Aligned by the mean electrostatic potential, HSE06's valence-band top lies 0.33 eV below r²SCAN+rVV10's, and its conduction-band bottom 0.30 eV above r²SCAN+rVV10's, whose gap is 2.16 eV with the supercell's settings. These values leave out spin–orbit coupling, which hardly changes the ground state's gap. The chemical potentials are bounded by the crystal's competing phases, calculated in our DFT code with r²SCAN+rVV10 at 0 K. Any lower form of its own formula is ignored.", "p-type limit: not settled, since the whole cell rearranged around interstitial Sb (5+), one form of Ba on S (2+), one form of Ba on S (4+) and S on Sb (3+), which might pin first. The structures that did settle put it at 0.32 eV or more, counted from the valence-band top into the gap. With the Fermi level at that value, the S vacancy (2+) and Sb on Ba (+) cost nothing. This is with chemical potentials, counted from the elements at 0 K, of −4.97 eV for Ba, −0.97 eV for Sb and −0.11 eV for S, in equilibrium with solid BaS₃ from the Materials Project.", "In that growth, with the Fermi level at the valence-band top, the formation energies, in the order in which the donors would pin it, are −0.65 eV for the S vacancy (2+), −0.32 eV for Sb on Ba (+), −0.28 eV for S on Sb (+), −0.50 eV for interstitial S (2+), −0.52 eV for interstitial Sb (3+), −0.41 eV for Sb on Ba (3+), −0.43 eV for the S vacancy (4+), −0.22 eV for interstitial S (4+), −0.05 eV for the S vacancy (+, spin 1/2), −0.19 eV for Sb on Ba (4+, spin 1/2), −0.14 eV for S on Ba (4+), 0.00 eV for the Sb vacancy (2+, spin 1/2), 0.01 eV for S on Ba (2+), 0.06 eV for interstitial Sb (4+, spin 1/2), 0.09 eV for interstitial Ba (2+), 0.13 eV for S on Ba (3+, spin 1/2), 0.11 eV for the Sb vacancy (+), 0.23 eV for the S₂ vacancy (2+), 0.41 eV for the Sb vacancy (3+), 0.28 eV for interstitial Sb (2+, spin 1/2), 0.14 eV for interstitial S (+, spin 1/2), 0.74 eV for Sb on S (5+), 1.26 eV for Sb on S (6+, spin 1/2), 0.65 eV for Sb on S (3+), 0.68 eV for the S₂ vacancy (3+, spin 1/2), 1.21 eV for Ba on S (4+), 1.28 eV for Ba on Sb (3+), 0.90 eV for Ba on Sb (2+, spin 1/2), 1.46 eV for Ba on S (3+, spin 1/2), 1.24 eV for Sb on S (2+, spin 1/2), 0.78 eV for S on Ba (+, spin 1/2), 0.82 eV for Ba on Sb (+), 2.21 eV for Ba on S (2+), 1.29 eV for interstitial Sb (+), 1.97 eV for Sb on S (+) and 3.05 eV for Ba on S (+, spin 1/2). Where a defect costs more at a greater charge, by these energies it never takes that charge with the Fermi level in the gap. For interstitial Sb (6+) and Sb on S (7+) there is only a rough estimate from PBEsol, by which each would pin the Fermi level later. Around the S vacancy (2+), one S atom nearby moves 1.7 Å, into the empty site (so that the vacancy is then on that atom's site), and then has 1 Sb at 2.37 Å.", "n-type limit: 1.20 eV, counted from the conduction-band bottom into the gap. With the Fermi level there, the S vacancy (2−) costs nothing. This is in the growth that favours n-type doping most, with chemical potentials, counted from the elements at 0 K, of −5.18 eV for Ba, −0.89 eV for Sb and −0.03 eV for S, in equilibrium with solid BaS₃ from the Materials Project and solid BaSb₂S₄ from the Materials Project.", "In that growth, with the Fermi level at the conduction-band bottom, the formation energies, in the order in which the acceptors would pin it, are −2.40 eV for the S vacancy (2−), −2.13 eV for interstitial S (2−), −4.17 eV for interstitial S (4−), −3.05 eV for interstitial S (3−, spin 1/2), −2.99 eV for Sb on Ba (3−), −3.86 eV for the S vacancy (4−), −3.47 eV for S on Sb (4−, spin 1/2), −2.52 eV for Ba on Sb (3−), −4.14 eV for S on Sb (5−), −2.47 eV for S on Sb (3−), −3.11 eV for S on Ba (4−), −1.51 eV for the Ba vacancy (2−), −3.69 eV for the Sb vacancy (5−), −2.02 eV for S on Ba (3−, spin 1/2), −1.21 eV for S on Sb (2−, spin 1/2), −3.00 eV for S on Ba (5−, spin 1/2), −1.76 eV for the Sb vacancy (3−), −1.16 eV for S on Ba (2−), −0.57 eV for interstitial S (−, spin 1/2), −2.25 eV for the Sb vacancy (4−, spin 1/2), −3.29 eV for S on Sb (7−), −1.82 eV for the S₂ vacancy (4−), −0.42 eV for Sb on Ba (−), −0.57 eV for the Sb vacancy (2−, spin 1/2), −0.63 eV for interstitial Sb (3−), −0.76 eV for Sb on S (4−, spin 1/2), −0.14 eV for S on Sb (−), −0.35 eV for Sb on S (3−), −0.12 eV for interstitial Sb (2−, spin 1/2), 0.21 eV for the S₂ vacancy (2−), 0.14 eV for the Sb vacancy (−), 0.14 eV for Ba on Sb (−), 0.82 eV for Ba on S (4−), 0.36 eV for the Ba vacancy (−, spin 1/2), 0.82 eV for Sb on S (2−, spin 1/2), 0.46 eV for S on Ba (−, spin 1/2), 0.69 eV for interstitial Sb (−), 0.70 eV for the S₂ vacancy (−, spin 1/2), 1.88 eV for Ba on S (2−), 2.34 eV for Sb on S (−) and 3.08 eV for Ba on S (−, spin 1/2). Where a defect costs more at a greater charge, by these energies it never takes that charge with the Fermi level in the gap. For the S₂ vacancy (3−), a lower form of interstitial Sb (3−), a lower form of Ba on S (2−), a lower form of Sb on S (3−), a lower form of S on Sb (7−) and S on Sb (6−) there is only a rough estimate from PBEsol, by which each would pin the Fermi level later. Around the S vacancy (2−), one S atom nearby moves 1.5 Å, to lie between two empty sites, and then has 1 Sb at 2.51 Å, and two S have formed a bond of 2.12 Å.", "HSE06 often falls short in a gap this wide. DD-RSH-CAM, a hybrid whose exact exchange follows the crystal's screening in r²SCAN, puts the band edges 3.3 eV apart, by our DFT code and without spin–orbit coupling. With its edges in place of HSE06's, the same defects would give an n-type limit of 1.47 eV. In our tests on four oxides and nitrides, published n-type limits lay within about 0.2 eV of DD-RSH-CAM's, and three p-type ones between the two hybrids'.", "The S vacancy (3+), the S₂ vacancy (4+), interstitial S (3+), Ba on Sb (4+), Sb on Ba (2+) and Sb on S (4+) are left out, since each doesn't hold that charge here, and takes electrons from the valence band or from distant atoms. Ba on S (3−) is left out, since it doesn't hold that charge here, and gives electrons to the conduction band or to distant atoms. Whether a defect holds a charge was tested only in PBEsol or r²SCAN, so a state that is left out might be held with the Fermi level between r²SCAN's band edge and HSE06's. A hole or an electron in a wide orbital that is made of a band's own states is taken to move with that band's edge from r²SCAN to HSE06. The formation energies above include that change, which is 0.33 eV for the S₂ vacancy (3+, spin 1/2), 0.33 eV for interstitial Sb (4+, spin 1/2), 0.66 eV for Ba on Sb (3+), 0.33 eV for Ba on Sb (2+, spin 1/2) and 0.33 eV for the Sb vacancy (4−, spin 1/2)."]}, "run_times": {"this_property": ["Our DFT code, r²SCAN single point, 2 runs (48 atoms): 11 s (9 k-points) and 28 s (30 k-points) on 16 vCPUs (AMD EPYC).", "Our DFT code, r²SCAN single point with band energies, 3 runs (48 atoms, 9 k-points): from 45 s (bands at 37 k-points) to 59 s (bands at 34 k-points) on 16 vCPUs (AMD EPYC), summing to 2.5 min.", "Our DFT code, HSE06 single point with band energies (48 atoms, 4 k-points, bands at 3 k-points): 7.3 min on 32 vCPUs (AMD EPYC).", "Our DFT code, r²SCAN single point with band energies (48 atoms, 18 k-points, bands at 4 k-points): 16 s on 16 vCPUs (AMD EPYC).", "Our DFT code, r²SCAN DFPT Γ-point phonons, permittivity and Born charges with their ground state (48 atoms, 16 k-points, further k-points of its own for the field's response): 5.2 min on 16 vCPUs (AMD EPYC).", "pydefect, finite-size charge corrections, 356 runs: 2 to 3 s each on 4 vCPUs (AMD EPYC), summing to 13 min.", "Our DFT code, r²SCAN DFPT permittivity and Born charges with their ground state (48 atoms, 16 k-points, further k-points of its own for the field's response): 1.9 min on 16 vCPUs (AMD EPYC).", "Our DFT code, RPA@r²SCAN dielectric matrix at one q-point with its ground state (48 atoms, 1 k-point, 5,788 empty bands, 100 eV screening cutoff): 29 min on 16 vCPUs (AMD EPYC).", "Our DFT code, DD-RSH-CAM single point (48 atoms, 4 k-points): 4.8 min on 32 vCPUs (AMD EPYC).", "Our DFT code, DD-RSH-CAM's screened stand-in single point with band energies (48 atoms, 4 k-points, bands at 3 k-points): 8.6 min on 32 vCPUs (AMD EPYC).", "Its runs, timed or not, include those on the perfect crystal, and any on an element, but not those behind its hull of competing phases."]}}